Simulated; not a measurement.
{"formula": "V3W3Mo", "space_group": "P-1", "property": "electric field gradients and quadrupole couplings", "method": {"name": "r²SCAN", "program": "dft", "known_error": "In our tests on 74 crystals, 83 quadrupole couplings of various elements lay typically 10% from the measured ones, and within 25% four times in five, though small ones can be far off."}, "notes": ["The gradients are for atoms at rest. Vzz is the tensor's principal value of largest size. A coupling is the size of eQVzz/h, for the isotope's tabulated quadrupole moment Q (Stone, IAEA, INDC(NDS)-0833, 2021). A site's number counts its element's sites in the structure's order.", "Spin–orbit coupling is left out, which can move the gradients at and beside W. In our tests it moved some heavy elements' by next to nothing, and Bi's in Bi₂Se₃ by over half.", "We haven't compared a gradient at W1, W2 and W3 with measurement, so the known error doesn't cover it."], "caution": "Some of these results are doubtful; see the notes after them.", "values": {"sites": {"V1": {"Vzz_1e21_V_per_m2": 0.57, "asymmetry": 0.56, "Vzz_axis": "along its bonds to Mo and V", "isotope": "51V", "quadrupole_coupling_size_MHz": 0.721, "highest_NQR_line_MHz": 0.149}, "V2": {"Vzz_1e21_V_per_m2": -0.51, "asymmetry": 0.59, "Vzz_axis": "at 20° to its shortest bond (to Mo)", "isotope": "51V", "quadrupole_coupling_size_MHz": 0.643, "highest_NQR_line_MHz": 0.133}, "V3": {"Vzz_1e21_V_per_m2": 0.89, "asymmetry": 0.46, "Vzz_axis": "towards a neighbouring V", "isotope": "51V", "quadrupole_coupling_size_MHz": 1.12, "highest_NQR_line_MHz": 0.235}, "W1": {"Vzz_1e21_V_per_m2": -1.78, "asymmetry": 0.63}, "W2": {"Vzz_1e21_V_per_m2": -2.61, "asymmetry": 0.66}, "W3": {"Vzz_1e21_V_per_m2": -4.01, "asymmetry": 0.93}, "Mo": {"Vzz_1e21_V_per_m2": -1.85, "asymmetry": 0.19, "isotope": "95Mo", "quadrupole_coupling_size_MHz": 0.983, "highest_NQR_line_MHz": 0.293}}}, "structure": {"cell": {"a": 5.143, "b": 6.704, "c": 6.711, "alpha": 99.04, "beta": 109.96, "gamma": 102.09}, "sites": [["V", "2i", 0.1387, 0.3896, 0.1756], ["V", "2i", 0.1408, 0.8941, 0.6806], ["V", "2i", 0.2842, 0.0345, 0.1064], ["W", "2i", 0.2853, 0.5366, 0.6076], ["W", "2i", 0.4272, 0.1778, 0.5336], ["W", "2i", 0.429, 0.6832, 0.0342], ["Mo", "2i", 0.0012, 0.7533, 0.2473]], "relaxed_in": "r²SCAN", "starting_structure": "a calculated one from the Alexandria database"}, "ground_state": {"method": "r²SCAN", "program": "dft", "energy_above_hull_meV_per_atom": 14, "magnetic_order": "none"}, "notes_on_the_results": {"notes": ["At V1, a coarser mesh of k-points changes the gradient by 8%.", "At V2, a coarser mesh of k-points changes the gradient by 9%.", "At V3, a coarser mesh of k-points changes the gradient by 5%.", "By Löwdin's projections, V1's d orbitals hold 3.92 electrons, and dxy + dx²−y² − (dxz + dyz)/2 − dz² is +0.01, with z along the axis of Vzz; V2's d orbitals hold 3.92 electrons, and dxy + dx²−y² − (dxz + dyz)/2 − dz² is −0.02, with z along the axis of Vzz; V3's d orbitals hold 3.95 electrons, and dxy + dx²−y² − (dxz + dyz)/2 − dz² is +0.04, with z along the axis of Vzz. These counts move charge from anions to cations, so they compare only between sites with like neighbours, and to about 0.03 electron. A positive imbalance makes Vzz more positive, but uneven p orbitals, which aren't counted, often outweigh it.", "At W1, W2, W3 and Mo, a coarser mesh of k-points may change the gradient by up to a quarter, or by 0.04 × 10²¹ V/m² where it is small.", "Where the asymmetry is near 1, Vzz's sign and axis say little."]}, "run_times": {"this_property": ["r²SCAN single point with electric field gradients, 2 runs (14 atoms): 29 s (480 k-points) and 68 s (1,040 k-points) on 16 vCPUs (AMD EPYC).", "r²SCAN single point (14 atoms, 480 k-points): 49 s on 16 vCPUs (AMD EPYC).", "Together these used 39 vCPU-minutes."]}}